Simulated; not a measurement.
{"formula": "Ir4CuB3", "space_group": "Pmmm", "property": "Bader charges", "method": {"name": "r²SCAN, with Bader's analysis of the density", "program": "our DFT code", "known_error": "In our tests on over 100 crystals, our DFT code's and VASP's mean charges of an element differed by 0.01 e in the median, and by about 0.3 e at most, in perchlorates, where our DFT code's match a calculation with all the electrons."}, "notes": ["Sites are numbered by element in the order of the structure's list, and are given only where an element's atoms differ by 0.05 e or more.", "A Bader charge is not an oxidation state: in a salt it's usually smaller, and in an alloy it also counts how the atoms share the space.", "Our own script averages the atoms' charges, and gives any maximum of the density on a bond between two like atoms of a non-metal or metalloid to those atoms.", "Electrons between the atoms, as in an electride, count as an atom's unless the density has a maximum there.", "The values leave out spin–orbit coupling."], "values": {"mean_charges_e": {"Ir": -0.3, "Cu": 0.33, "B": 0.29}, "charges_of_unlike_sites_e": {"Ir1": -0.19, "Ir2": -0.39, "Ir3": -0.22, "Ir4": -0.4}, "mean_basin_volumes_Å3": {"Ir": 15.4, "Cu": 10.7, "B": 6.0}}, "structure": {"cell": {"a": 2.793, "b": 2.825, "c": 22.863}, "sites": [["Ir", "2q", 0, 0, 0.3083], ["Ir", "2r", 0, 0.5, 0.4196], ["Ir", "2s", 0.5, 0, 0.1956], ["Ir", "2t", 0.5, 0.5, 0.0818], ["Cu", "1a", 0, 0, 0], ["Cu", "1d", 0.5, 0, 0.5], ["B", "2q", 0, 0, 0.119], ["B", "2r", 0, 0.5, 0.2398], ["B", "2s", 0.5, 0, 0.3797]], "relaxed_in": "r²SCAN", "starting_structure": "a calculated one, made by putting other elements into a structure from the Materials Project or the Crystallography Open Database and relaxing it with the learned potential PET-OMat"}, "ground_state": {"method": "r²SCAN", "program": "our DFT code", "energy_above_hull_meV_per_atom": 8, "magnetic_order": "none"}, "run_times": {"this_property": ["Our DFT code, r²SCAN single point with Bader charges (16 atoms, 540 k-points): 31 s on 16 vCPUs (AMD EPYC)."]}}